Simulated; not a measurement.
{"formula": "Li2Pd3B", "space_group": "P4_332", "property": "relaxed structure and ground state", "method": {"name": "rev-vdW-DF2", "program": "VASP 6.6.1", "in_general": "The crystal is relaxed with density functional theory in VASP, a plane-wave PAW code, using rev-vdW-DF2, a nonlocal van der Waals functional, with spin. DFT starts from a learned potential's guess (PET-MAD or PET-OMat) where that lies near the starting structure, and from the starting structure too where the guess goes far. A few collinear magnetic orders are tried wherever a moment survives, and the relaxation keeps the starting symmetry unless such an order lowers it. All this is at 0 K, for perfectly ordered crystals, without zero-point energy, spin–orbit coupling or a Hubbard U. VASP gives the energies, forces and stresses, and our own optimiser moves the atoms and the cell, with the stress corrected for the finite cutoff."}, "values": {"volume_Å3_per_atom": 13.0, "density_g_per_cm3": 7.32, "formation_energy_eV_per_atom": -0.446, "band_gap_eV": 0.0, "magnetic_order": "none"}, "structure": {"cell": {"a": 6.783}, "sites": [["Li", "8c", 0.4453, 0.4453, 0.4453], ["Pd", "12d", 0.125, 0.6945, 0.5555], ["B", "4a", 0.125, 0.125, 0.125]], "relaxed_in": "rev-vdW-DF2", "starting_structure": "a measured one from the Crystallography Open Database", "before_relaxation": {"space_group": "P4_332", "cell": {"a": 6.753}, "sites": [["Li", "8c", 0.4428, 0.4428, 0.4428], ["Pd", "12d", 0.125, 0.6958, 0.5542], ["B", "4a", 0.125, 0.125, 0.125]]}}, "measured": ["Measured at an unlisted temperature: a = 6.753 Å (Eibenstein and Jung, Journal of Solid State Chemistry, 1997; COD 1511224). The relaxed volume is 1.3% larger. In the measured cell, the relaxed fractional coordinates put every atom within 0.03 Å of its measured place."], "notes_on_the_results": {"notes": ["Relaxed Li₂Pd₃B: space group P4_332, 24 atoms in the primitive cell, 13.00 Å³ per atom, 7.32 g/cm³", "Neighbours: Li has 3 Li at 2.58 Å and 9 Pd (3 at 2.73 and 6 at 2.85 Å). Pd has 2 B at 2.14 Å (151° apart), 6 Li (2 at 2.73 and 4 at 2.85 Å) and 6 Pd (4 at 2.79 and 2 at 3.00 Å). B has 6 Pd at 2.14 Å.", "Formation energy: −0.446 eV per atom, from bcc Li (space group Im-3m), fcc Pd (space group Fm-3m, ferromagnetic in rev-vdW-DF2, unlike the real metal) and α-rhombohedral B (space group R-3m).", "Magnetism: no moments. No lower state came from starting with parallel spins.", "Band gap (rev-vdW-DF2): none, so it is a metal. The density of states at the Fermi level, averaged over about 0.1 eV, is 0.40 per eV per atom."]}, "run_times": {"this_calculation": ["VASP, rev-vdW-DF2 single point, 4 runs (24 atoms): from 45 s (5×5×5 k-mesh, light settings) to 2.8 min (256 k-points) on 32 vCPUs, summing to 6.6 min.", "The learned potential PET-OMat, finite-difference Hessian to precondition DFT's relaxation (24 atoms): 9 s on 4 vCPUs (AMD EPYC).", "VASP, rev-vdW-DF2 relaxation (24 atoms, 54 k-points, 3 steps): 4.4 min on 32 vCPUs (AMD EPYC).", "VASP, rev-vdW-DF2 single point with band energies (24 atoms, 128 k-points, bands at 36 k-points): 2.3 min on 32 vCPUs (AMD EPYC).", "Together these used 7.1 vCPU-hours."]}}